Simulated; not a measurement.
{"formula": "Ag2CdSnS4", "space_group": "I-42m", "property": "point defect", "of": {"defect": "In on Cd's site"}, "method": {"name": "HSE06 supercell at one k-point, with the atoms held where r²SCAN+rVV10 left them after a search in PBEsol, and corrected for its size", "program": "VASP 6.6.1, with our DFT code for the band gap and the permittivities, and pydefect 0.10.1 for the correction", "known_error": "Twenty donors' levels were 0.13 eV from measured ones on average, but the eight deeper than 0.1 eV were 0.3 off and the worst 1.2."}, "notes": ["Charges from +1 to −1 were calculated, in a supercell of 48 atoms whose images lie 10.8 Å apart. There, at one mean-value k-point, away from Γ, VASP relaxed nine defect structures with PBEsol, and then, with r²SCAN+rVV10, the best at each charge that the defect held. A relaxation stops, often at its first step in the second functional, once it is predicted to gain under 4 meV more in the first or 8 meV in the second, and that gain is counted. One that runs out of steps may have up to 50 meV left. The size correction (after Kumagai and Oba) uses a static permittivity of 9.0 to 10.2 by axis.", "Only the nearest neighbours are listed, so longer bonds may be left out.", "A shallow level's depth isn't the hybrid's own, since the model takes its mass and permittivity from the study in r²SCAN.", "The remaining notes are on the crystal's structure and ground state.", "r²SCAN+rVV10 puts Cu's and Ag's filled d levels too high, so such a compound's gap is typically 0.6 to 1.1 eV too narrow, and can close."], "caution": "The crystal's structure or ground state is in some doubt; see the notes after the results.", "values": {"host_band_gap_eV": 1.31, "stable_charges": [1, 0], "transition_levels": [{"charges": "+1/0", "above_valence_band_eV": 1.29, "below_conduction_band_eV": 0.02, "kind": "shallow donor"}]}, "structure": {"cell": {"a": 5.705, "c": 11.887}, "sites": [["Ag", "4d", 0, 0.5, 0.25], ["Cd", "2a", 0, 0, 0], ["Sn", "2b", 0, 0, 0.5], ["S", "8i", 0.24, 0.24, 0.3784]], "relaxed_in": "r²SCAN+rVV10", "starting_structure": "a calculated one from the Alexandria database"}, "ground_state": {"method": "r²SCAN+rVV10", "program": "our DFT code", "energy_above_hull_meV_per_atom": 13, "magnetic_order": "none"}, "notes_on_the_results": {"notes": ["VASP then ran HSE06 on two of the defect's structures and on the perfect cell, with the atoms held. Those are the states that were stable in r²SCAN or might become so, and the hybrid hasn't tested any other charge. The valence-band top is the perfect cell's highest level, moved by r²SCAN's step from its k-point to the true top, and the gap of 1.3 eV is HSE06's by our DFT code. These values leave out spin–orbit coupling, which narrows the ground state's gap by 0.03 eV.", "As the Fermi level rises through the gap, the defect's charge goes from +1 to 0. (+1/0) is shallow: no deeper state of its electron was found, and a hydrogen-like model with a calculated band mass of 0.15 free-electron masses binds it by roughly 0.021 eV. No negative state was found to be stable in the gap.", "Counting from the valence-band top, the study from r²SCAN+rVV10's energies, in the same gap, has (+1/0) shallow, about 0.021 eV from the conduction-band bottom by a hydrogen-like model.", "At a charge of +1, it has 4 S at 2.49 Å, where Cd had 4 S at 2.55 Å.", "At a charge of −1 the extra electrons spread widely from each of the search's usual starting structures that settled in PBEsol, whose conduction band lies too low. So four distorted starting structures were relaxed again at a k-point where that band lies 0.22 eV higher. The lowest structure that kept those electrons localised was relaxed in r²SCAN+rVV10 at the usual k-point, and kept them there too.", "The remaining notes are on the crystal's structure and ground state.", "Another structure of this formula, one from OQMD in space group Pc, lies 7 meV per atom below the crystal."]}, "run_times": {"this_property": ["Our DFT code, r²SCAN single point, 2 runs (8 atoms): 8 s (75 k-points) and 12 s (200 k-points) on 4 vCPUs (AMD EPYC).", "Our DFT code, r²SCAN single point with band energies, 3 runs (8 atoms): from 11 s (5×5×5 k-mesh, bands at 4 k-points) to 25 s (147 k-points, bands at 70 k-points) on 4 vCPUs (AMD EPYC), summing to 48 s.", "Our DFT code, HSE06 single point with band energies (8 atoms, 75 k-points, bands at 1 k-point): 40 s on 16 vCPUs (AMD EPYC).", "Our DFT code, r²SCAN DFPT Γ-point phonons, permittivity and Born charges with their ground state (8 atoms, 200 k-points, 600-point k-mesh for the density and further k-points of its own for the field's response): 59 s on 16 vCPUs (AMD EPYC).", "pydefect, finite-size charge corrections, 13 runs: 2 to 4 s each on 4 vCPUs (AMD EPYC), summing to 41 s.", "Its runs, timed or not, include those on the perfect crystal, and the semilocal search for the defect's structures."]}}